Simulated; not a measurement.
{"formula": "MnFe6Ga", "space_group": "P-6m2", "property": "magnetic moments under pressure", "method": {"name": "r²SCAN, from cells of slightly less and more volume with the shape and atoms relaxed, at 0 K", "program": "dft", "known_error": "In our tests of r²SCAN on three strongly magnetic metals, the net moment's fall with pressure was within 12% of the measured one in two of them, but three times too small in YFe₂, and in 29 crystals whose d ln m/d ln V was 1 or more, another meta-GGA found no magnetic order in half, and typically differed by a factor of two in the rest."}, "notes": ["The remaining notes are on the crystal's structure and ground state.", "r²SCAN puts the magnetic metals Cr, Fe and Co too low in energy beside many of their compounds, so one that has been made can seem unstable, most of all where that element is among its competing phases.", "r²SCAN can give a metal moments that are too large, or that the real one lacks, and can choose the wrong order."], "caution": "Some of these results are doubtful; see the notes after them.", "values": {"log_moment_slope_with_log_volume": 0.84, "hydrostatic_bulk_modulus_GPa": 137}, "structure": {"cell": {"a": 5.169, "c": 4.194}, "sites": [["Mn", "1a", 0, 0, 0], ["Fe", "3j", 0.5074, 0.4926, 0], ["Fe", "3k", 0.8249, 0.1751, 0.5], ["Ga", "1d", "1/3", "2/3", 0.5]], "relaxed_in": "r²SCAN", "starting_structure": "a calculated one from the Alexandria database"}, "ground_state": {"method": "r²SCAN", "program": "dft", "energy_above_hull_meV_per_atom": 118, "magnetic_order": "ferrimagnetic"}, "notes_on_the_results": {"notes": ["With 2% less and more volume (steps of 0.02 in ln V), and the shape and atoms relaxed, in the same magnetic order, the pressure changes by +2.90 and −2.59 GPa, which is a bulk modulus of 137 GPa. Each 1% of volume changes a by 0.32% and c by 0.37%.", "The integral of the spin density's size, which is 2.50 μB per atom, changes by −1.68% when squeezed and by +1.68% when stretched, so d ln m/d ln V is 0.84. The net moment changes by −0.169 and +0.181 μB per formula unit.", "Its elastic constants didn't settle whether the structure is mechanically stable, and these results are for it with its symmetry kept."]}, "run_times": {"this_property": ["r²SCAN relaxation in a fixed cell, 5 runs (8 atoms, 1,200 k-points, spin-polarised): from 18 s (1 step) to 39 s (3 steps) on 16 vCPUs (AMD EPYC), summing to 2.4 min."]}}